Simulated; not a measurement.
{"formula": "Ca2Pt4AlSn3", "space_group": "P-4m2", "property": "plasma frequency and Fermi velocity", "method": {"name": "r²SCAN", "program": "The DFT code and BoltzTraP2 26.3.1", "known_error": "In our tests on 28 metals, its plasma frequencies missed the measured ones by 13% in the median and were mostly too high, most of all in the magnets Fe and FeSn, at 1.7 and 2.6 times the measured."}, "notes": ["BoltzTraP2 interpolated the bands from 616 irreducible k-points. The sums over the Fermi surface are at 300 K, without spin–orbit coupling. The plasma frequency is Drude's, unscreened. All electrons are taken to have one mean free path λ, which isn't calculated. Correlations that make electrons heavier are left out."], "values": {"plasma_frequency_eV": 4.6, "rms_fermi_velocity_1e5_m_per_s": 6.07, "resistivity_times_mean_free_path_1e-16_ohm_m2": 14.6, "lowest_plasma_frequency_eV": 2.56, "highest_plasma_frequency_eV": 5.34, "resistivity_times_mean_free_path_along_best_axis_1e-16_ohm_m2": 10.9, "resistivity_times_mean_free_path_along_worst_axis_1e-16_ohm_m2": 45.0}, "structure": {"cell": {"a": 4.406, "c": 11.004}, "sites": [["Ca", "2g", 0, 0.5, 0.2518], ["Pt", "1a", 0, 0, 0], ["Pt", "1b", 0.5, 0.5, 0], ["Pt", "2g", 0, 0.5, 0.6281], ["Al", "1c", 0.5, 0.5, 0.5], ["Sn", "1d", 0, 0, 0.5], ["Sn", "2g", 0, 0.5, 0.8654]], "relaxed_in": "r²SCAN", "starting_structure": "a calculated one from the Alexandria database"}, "ground_state": {"method": "r²SCAN", "program": "dft", "energy_above_hull_meV_per_atom": 93, "magnetic_order": "none"}, "notes_on_the_results": {"notes": ["The plasma frequency is 5.34 eV in the ab plane and 2.56 along c, with a root mean square of 4.60. On their own k-mesh, these sums have 0.47 states per eV and atom at the Fermi level.", "The resistivity times λ is 10.9 × 10⁻¹⁶ Ω m² in the ab plane and 45.0 along c, with a harmonic mean of 14.6."]}, "run_times": {"this_property": ["r²SCAN single point with band energies (10 atoms, 200 k-points, bands at 50 k-points): 38 s on 4 vCPUs (Intel Xeon).", "r²SCAN single point with band energies, 6 runs (10 atoms, 200 k-points): from 15 s (bands at 105 k-points) to 84 s (bands at 616 k-points) on 16 vCPUs, summing to 4.1 min.", "BoltzTraP2, band interpolation and Boltzmann transport, 4 runs (10 atoms, 8 bands): from 4 s (50 irreducible k-points) to 7 s (616 irreducible k-points) on 4 vCPUs (AMD EPYC), summing to 21 s.", "Together these used 69 vCPU-minutes."]}}